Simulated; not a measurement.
{"material": "amorphous La₀.₈Zr₀.₂O₁.₆ on 4H-SiC", "family": "amorphous insulators on GaN and silicon carbide", "design": {"channel": "4H-SiC", "host": "La", "guest": "Zr", "share": 0.2, "nitrogen": 0}, "what": "one periodic stack of partly crystallised La₀.₈Zr₀.₂O₁.₆ and 4H-SiC(0001), with two interfaces", "formula": "La28Zr7C120H24O68Si120", "method": "Quenched from the melt with the learned potential PET-MAD, and partly relaxed in r²SCAN with the channel's inner planes held. The barriers use this stack's line-up, HSE06 edges for the channel, and dielectric-dependent PBE0 edges for the vibrating glass. The channel is two mirrored halves, whose backs are capped with hydrogen and face each other across a gap.", "check_against_measurements": {"summary": "Barriers for holes were compared with 18 photoemission values from three groups, mostly of simple oxides on GaN. A change of insulator within one group's values was 0.63 eV off, against 1.03 eV for predicting no change, but among the metal oxides alone it was hardly better than predicting no change. Barriers for electrons failed the same check (1.6 eV off, no better than no change), and oxynitrides, the interface's own dipole and the other properties are unchecked.", "properties": {"barrier for holes": {"bar": "missed, with an error in a change of 0.63 eV, where 0.5 was allowed and predicting no change gives 1.03", "least_change_taken_as_resolved": "0.65 eV"}}, "failed": {"barrier for electrons": "an error in a change of 1.63 eV, against a bar of 0.50 and 1.60 for predicting no change"}}, "known_limit": "Against 12 measured cases on GaN and SiC, ten of this method's conduction edges were within about 0.8 eV, as often high as low. MgO's was about 3 eV too low, and that of an oxide of Al and Ti 1.5 eV too high. So a change in the barrier for electrons between insulators was no better than predicting none.", "caveats": ["By our own rule, a cell is partly crystallised if its cations' strongest Bragg peak is over half a perfect crystal's. Glassy ones have 0.15 to 0.4 of it, and some lie between.", "The hybrid's gaps of these glasses can miss those of real films by about 2 eV either way. Silica's is 9.9 eV against a measured 8.9 (Afanas'ev and Stesmans, 2000), and MgO's barriers on GaN are 2.3 eV for holes and 0.1 for electrons, against a measured 1.2 and 2.8 (Supardan and colleagues, 2019)."], "caution": "Some of these results are doubtful; see the notes after them.", "quench_ps": 13.8, "partly_crystallised": true, "strongest_bragg_peak_of_the_cations": 0.506, "barriers_ev": {"electrons": 0.799, "holes": 1.539}, "r2scan_gap_at_one_k_point_ev": 1.474, "largest_force_left_ev_angstrom": 0.233, "structure_from_learned_potential": {"lattice_angstrom": [[9.228, 5.328, 0.0], [-9.228, 5.328, 0.0], [0.0, 0.0, 46.257]], "sites_fractional": [["Si", 0.9998, 0.4994, 0.5927], ["Si", 0.1659, 0.833, 0.5961], ["Si", 0.0017, 0.0022, 0.5937], ["Si", 0.1664, 0.3333, 0.5927], ["Si", 0.3383, 0.6685, 0.5928], ["Si", 0.3331, 0.1707, 0.5929], ["Si", 0.5008, 0.4991, 0.5886], ["Si", 0.6707, 0.8311, 0.5934], ["Si", 0.5005, 0.9976, 0.5935], ["Si", 0.662, 0.3275, 0.591], ["Si", 0.8288, 0.6577, 0.5932], ["Si", 0.8345, 0.1667, 0.5937], ["C", 0.1685, 0.6683, 0.58], ["C", 0.3326, 0.0002, 0.5805], ["C", 0.1661, 0.1671, 0.5788], ["C", 0.3321, 0.499, 0.5785], ["C", 0.5041, 0.8335, 0.5791], ["C", 0.4986, 0.3316, 0.5773], ["C", 0.6683, 0.666, 0.5782], ["C", 0.8348, 0.0004, 0.5796], ["C", 0.6671, 0.163, 0.5789], ["C", 0.8318, 0.4957, 0.5785], ["C", 0.9982, 0.8312, 0.5809], ["C", 0.0001, 0.3328, 0.5791], ["Si", 0.167, 0.6676, 0.5388], ["Si", 0.3328, 0.9996, 0.539], ["Si", 0.1662, 0.1665, 0.5382], ["Si", 0.333, 0.4997, 0.5377], ["Si", 0.5009, 0.8337, 0.5384], ["Si", 0.4996, 0.333, 0.5372], ["Si", 0.667, 0.6667, 0.5377], ["Si", 0.8335, 0.0002, 0.5386], ["Si", 0.6669, 0.1655, 0.5382], ["Si", 0.8333, 0.4995, 0.538], ["Si", 1.0, 0.833, 0.5391], ["Si", 0.9998, 0.3331, 0.5383], ["C", 0.1667, 0.5, 0.5245], ["C", 0.3333, 0.8333, 0.5245], ["C", 0.1667, 1.0, 0.5245], ["C", 0.3333, 0.3333, 0.5245], ["C", 0.5, 0.6667, 0.5245], ["C", 0.5, 0.1667, 0.5245], ["C", 0.6667, 0.5, 0.5245], ["C", 0.8333, 0.8333, 0.5245], ["C", 0.6667, 1.0, 0.5245], ["C", 0.8333, 0.3333, 0.5245], ["C", 0.0, 0.6667, 0.5245], ["C", 0.0, 0.1667, 0.5245], ["Si", 0.1667, 0.5, 0.4836], ["Si", 0.3333, 0.8333, 0.4836], ["Si", 0.1667, 1.0, 0.4836], ["Si", 0.3333, 0.3333, 0.4836], ["Si", 0.5, 0.6667, 0.4836], ["Si", 0.5, 0.1667, 0.4836], ["Si", 0.6667, 0.5, 0.4836], ["Si", 0.8333, 0.8333, 0.4836], ["Si", 0.6667, 1.0, 0.4836], ["Si", 0.8333, 0.3333, 0.4836], ["Si", 0.0, 0.6667, 0.4836], ["Si", 0.0, 0.1667, 0.4836], ["C", 0.1667, 0.6667, 0.4699], ["C", 0.3333, 0.0, 0.4699], ["C", 0.1667, 0.1667, 0.4699], ["C", 0.3333, 0.5, 0.4699], ["C", 0.5, 0.8333, 0.4699], ["C", 0.5, 0.3333, 0.4699], ["C", 0.6667, 0.6667, 0.4699], ["C", 0.8333, 0.0, 0.4699], ["C", 0.6667, 0.1667, 0.4699], ["C", 0.8333, 0.5, 0.4699], ["C", 0.0, 0.8333, 0.4699], ["C", 0.0, 0.3333, 0.4699], ["Si", 0.1667, 0.6667, 0.4291], ["Si", 0.3333, 0.0, 0.4291], ["Si", 0.1667, 0.1667, 0.4291], ["Si", 0.3333, 0.5, 0.4291], ["Si", 0.5, 0.8333, 0.4291], ["Si", 0.5, 0.3333, 0.4291], ["Si", 0.6667, 0.6667, 0.4291], ["Si", 0.8333, 0.0, 0.4291], ["Si", 0.6667, 0.1667, 0.4291], ["Si", 0.8333, 0.5, 0.4291], ["Si", 0.0, 0.8333, 0.4291], ["Si", 0.0, 0.3333, 0.4291], ["C", 1.0, 0.5, 0.4156], ["C", 0.1667, 0.8333, 0.4156], ["C", 0.0, 0.0, 0.4156], ["C", 0.1667, 0.3333, 0.4156], ["C", 0.3333, 0.6667, 0.4156], ["C", 0.3333, 0.1667, 0.4156], ["C", 0.5, 0.5, 0.4156], ["C", 0.6667, 0.8333, 0.4156], ["C", 0.5, 1.0, 0.4156], ["C", 0.6667, 0.3333, 0.4156], ["C", 0.8333, 0.6667, 0.4156], ["C", 0.8333, 0.1667, 0.4156], ["Si", 1.0, 0.5, 0.3747], ["Si", 0.1667, 0.8333, 0.3747], ["Si", 0.0, 0.0, 0.3747], ["Si", 0.1667, 0.3333, 0.3747], ["Si", 0.3333, 0.6667, 0.3747], ["Si", 0.3333, 0.1667, 0.3747], ["Si", 0.5, 0.5, 0.3747], ["Si", 0.6667, 0.8333, 0.3747], ["Si", 0.5, 1.0, 0.3747], ["Si", 0.6667, 0.3333, 0.3747], ["Si", 0.8333, 0.6667, 0.3747], ["Si", 0.8333, 0.1667, 0.3747], ["C", 0.1667, 0.6667, 0.3611], ["C", 0.3333, 0.0, 0.3611], ["C", 0.1667, 0.1667, 0.3611], ["C", 0.3333, 0.5, 0.3611], ["C", 0.5, 0.8333, 0.3611], ["C", 0.5, 0.3333, 0.3611], ["C", 0.6667, 0.6667, 0.3611], ["C", 0.8333, 0.0, 0.3611], ["C", 0.6667, 0.1667, 0.3611], ["C", 0.8333, 0.5, 0.3611], ["C", 0.0, 0.8333, 0.3611], ["C", 0.0, 0.3333, 0.3611], ["H", 0.1667, 0.6667, 0.3379], ["H", 0.3333, 0.0, 0.3379], ["H", 0.1667, 0.1667, 0.3379], ["H", 0.3333, 0.5, 0.3379], ["H", 0.5, 0.8333, 0.3379], ["H", 0.5, 0.3333, 0.3379], ["H", 0.6667, 0.6667, 0.3379], ["H", 0.8333, 0.0, 0.3379], ["H", 0.6667, 0.1667, 0.3379], ["H", 0.8333, 0.5, 0.3379], ["H", 0.0, 0.8333, 0.3379], ["H", 0.0, 0.3333, 0.3379], ["Si", 0.0033, 0.5053, 0.0004], ["Si", 0.169, 0.8366, 0.9988], ["Si", 0.0008, 0.0024, 0.0002], ["Si", 0.1629, 0.3332, 0.9986], ["Si", 0.3382, 0.6707, 0.9989], ["Si", 0.3375, 0.1683, 0.0], ["Si", 0.5024, 0.5034, 0.9993], ["Si", 0.6709, 0.8423, 0.9983], ["Si", 0.5023, 0.0016, 0.0003], ["Si", 0.6666, 0.336, 0.0029], ["Si", 0.8344, 0.6722, 0.9986], ["Si", 0.8314, 0.1759, 0.0001], ["C", 0.1705, 0.6714, 0.0132], ["C", 0.3342, 0.001, 0.0136], ["C", 0.1688, 0.1693, 0.0129], ["C", 0.3328, 0.4999, 0.0125], ["C", 0.5032, 0.8358, 0.0136], ["C", 0.5004, 0.3372, 0.0142], ["C", 0.6682, 0.6717, 0.0126], ["C", 0.8358, 0.0077, 0.0131], ["C", 0.6654, 0.1692, 0.0149], ["C", 0.8353, 0.5057, 0.0135], ["C", 0.0013, 0.8353, 0.0132], ["C", 0.0011, 0.3375, 0.0138], ["Si", 0.1677, 0.6679, 0.054], ["Si", 0.333, 0.9996, 0.0542], ["Si", 0.167, 0.1673, 0.054], ["Si", 0.3331, 0.4998, 0.0537], ["Si", 0.5006, 0.8334, 0.0541], ["Si", 0.5001, 0.334, 0.0548], ["Si", 0.6669, 0.6678, 0.0538], ["Si", 0.8335, 0.0012, 0.054], ["Si", 0.6663, 0.1669, 0.0551], ["Si", 0.8333, 0.5009, 0.0545], ["Si", 0.0002, 0.8334, 0.0541], ["Si", 0.0006, 0.334, 0.0544], ["C", 0.1667, 0.5, 0.0679], ["C", 0.3333, 0.8333, 0.0679], ["C", 0.1667, 1.0, 0.0679], ["C", 0.3333, 0.3333, 0.0679], ["C", 0.5, 0.6667, 0.0679], ["C", 0.5, 0.1667, 0.0679], ["C", 0.6667, 0.5, 0.0679], ["C", 0.8333, 0.8333, 0.0679], ["C", 0.6667, 1.0, 0.0679], ["C", 0.8333, 0.3333, 0.0679], ["C", 0.0, 0.6667, 0.0679], ["C", 0.0, 0.1667, 0.0679], ["Si", 0.1667, 0.5, 0.1089], ["Si", 0.3333, 0.8333, 0.1089], ["Si", 0.1667, 1.0, 0.1089], ["Si", 0.3333, 0.3333, 0.1089], ["Si", 0.5, 0.6667, 0.1089], ["Si", 0.5, 0.1667, 0.1089], ["Si", 0.6667, 0.5, 0.1089], ["Si", 0.8333, 0.8333, 0.1089], ["Si", 0.6667, 1.0, 0.1089], ["Si", 0.8333, 0.3333, 0.1089], ["Si", 0.0, 0.6667, 0.1089], ["Si", 0.0, 0.1667, 0.1089], ["C", 0.1667, 0.6667, 0.1225], ["C", 0.3333, 0.0, 0.1225], ["C", 0.1667, 0.1667, 0.1225], ["C", 0.3333, 0.5, 0.1225], ["C", 0.5, 0.8333, 0.1225], ["C", 0.5, 0.3333, 0.1225], ["C", 0.6667, 0.6667, 0.1225], ["C", 0.8333, 0.0, 0.1225], ["C", 0.6667, 0.1667, 0.1225], ["C", 0.8333, 0.5, 0.1225], ["C", 0.0, 0.8333, 0.1225], ["C", 0.0, 0.3333, 0.1225], ["Si", 0.1667, 0.6667, 0.1633], ["Si", 0.3333, 0.0, 0.1633], ["Si", 0.1667, 0.1667, 0.1633], ["Si", 0.3333, 0.5, 0.1633], ["Si", 0.5, 0.8333, 0.1633], ["Si", 0.5, 0.3333, 0.1633], ["Si", 0.6667, 0.6667, 0.1633], ["Si", 0.8333, 0.0, 0.1633], ["Si", 0.6667, 0.1667, 0.1633], ["Si", 0.8333, 0.5, 0.1633], ["Si", 0.0, 0.8333, 0.1633], ["Si", 0.0, 0.3333, 0.1633], ["C", 1.0, 0.5, 0.1768], ["C", 0.1667, 0.8333, 0.1768], ["C", 0.0, 0.0, 0.1768], ["C", 0.1667, 0.3333, 0.1768], ["C", 0.3333, 0.6667, 0.1768], ["C", 0.3333, 0.1667, 0.1768], ["C", 0.5, 0.5, 0.1768], ["C", 0.6667, 0.8333, 0.1768], ["C", 0.5, 1.0, 0.1768], ["C", 0.6667, 0.3333, 0.1768], ["C", 0.8333, 0.6667, 0.1768], ["C", 0.8333, 0.1667, 0.1768], ["Si", 1.0, 0.5, 0.2177], ["Si", 0.1667, 0.8333, 0.2177], ["Si", 0.0, 0.0, 0.2177], ["Si", 0.1667, 0.3333, 0.2177], ["Si", 0.3333, 0.6667, 0.2177], ["Si", 0.3333, 0.1667, 0.2177], ["Si", 0.5, 0.5, 0.2177], ["Si", 0.6667, 0.8333, 0.2177], ["Si", 0.5, 1.0, 0.2177], ["Si", 0.6667, 0.3333, 0.2177], ["Si", 0.8333, 0.6667, 0.2177], ["Si", 0.8333, 0.1667, 0.2177], ["C", 0.1667, 0.6667, 0.2314], ["C", 0.3333, 0.0, 0.2314], ["C", 0.1667, 0.1667, 0.2314], ["C", 0.3333, 0.5, 0.2314], ["C", 0.5, 0.8333, 0.2314], ["C", 0.5, 0.3333, 0.2314], ["C", 0.6667, 0.6667, 0.2314], ["C", 0.8333, 0.0, 0.2314], ["C", 0.6667, 0.1667, 0.2314], ["C", 0.8333, 0.5, 0.2314], ["C", 0.0, 0.8333, 0.2314], ["C", 0.0, 0.3333, 0.2314], ["H", 0.1667, 0.6667, 0.2545], ["H", 0.3333, 0.0, 0.2545], ["H", 0.1667, 0.1667, 0.2545], ["H", 0.3333, 0.5, 0.2545], ["H", 0.5, 0.8333, 0.2545], ["H", 0.5, 0.3333, 0.2545], ["H", 0.6667, 0.6667, 0.2545], ["H", 0.8333, 0.0, 0.2545], ["H", 0.6667, 0.1667, 0.2545], ["H", 0.8333, 0.5, 0.2545], ["H", 0.0, 0.8333, 0.2545], ["H", 0.0, 0.3333, 0.2545], ["O", 0.3294, 0.6792, 0.8434], ["La", 0.4035, 0.0869, 0.6635], ["O", 0.9836, 0.6695, 0.9145], ["O", 0.598, 0.71, 0.8735], ["O", 0.3381, 0.1949, 0.6276], ["O", 0.3356, 0.8556, 0.6886], ["La", 0.6622, 0.4996, 0.7227], ["La", 0.2105, 0.6578, 0.7911], ["O", 0.5002, 0.9908, 0.6287], ["O", 0.1328, 0.2724, 0.7512], ["O", 0.003, 0.345, 0.6809], ["O", 0.182, 0.601, 0.7349], ["O", 0.7558, 0.729, 0.7074], ["O", 0.4708, 0.4823, 0.8289], ["O", 0.0049, 0.087, 0.8199], ["O", 0.8101, 0.8924, 0.7702], ["O", 0.2425, 0.8647, 0.8161], ["La", 0.9178, 0.1212, 0.9323], ["O", 0.607, 0.8709, 0.7181], ["La", 0.8122, 0.4738, 0.7974], ["O", 0.1468, 0.3199, 0.963], ["La", 0.7829, 0.9263, 0.8552], ["O", 0.4079, 0.1239, 0.8525], ["O", 0.8766, 0.0062, 0.682], ["O", 0.8234, 0.1218, 0.7376], ["O", 0.6719, 0.9958, 0.8222], ["O", 0.5107, 0.0055, 0.9658], ["La", 0.4129, 0.6399, 0.7289], ["O", 0.942, 0.1294, 0.8812], ["O", 0.8381, 0.6771, 0.963], ["O", 0.1613, 0.8318, 0.6316], ["Zr", 0.0078, 0.8487, 0.9344], ["La", 0.1746, 0.6014, 0.9282], ["O", 1.0, 0.5095, 0.9657], ["O", 0.5784, 0.386, 0.6791], ["Zr", 0.3889, 0.5438, 0.8632], ["O", 0.0116, 0.6876, 0.7733], ["La", 0.1825, 0.6354, 0.6622], ["O", 0.9559, 0.3736, 0.9094], ["O", 0.3737, 0.5778, 0.7796], ["O", 0.9822, 0.6457, 0.6893], ["La", 0.1663, 0.8197, 0.7268], ["La", 0.6089, 0.6888, 0.927], ["O", 0.1983, 0.2223, 0.683], ["La", 0.2501, 0.3349, 0.799], ["La", 0.0322, 0.9067, 0.794], ["O", 0.3813, 0.331, 0.883], ["La", 0.8439, 0.1293, 0.7888], ["O", 0.9951, 0.3959, 0.7954], ["O", 0.3546, 0.1747, 0.9652], ["O", 0.1684, 0.842, 0.9631], ["O", 0.0525, 0.981, 0.7312], ["La", 0.7893, 0.4215, 0.9364], ["O", 0.0078, 0.0173, 0.6293], ["O", 0.6681, 0.4992, 0.9025], ["La", 0.8568, 0.6556, 0.8703], ["O", 0.5928, 0.2168, 0.9072], ["Zr", 0.2422, 0.1989, 0.7243], ["O", 0.5067, 0.4976, 0.9639], ["O", 0.8211, 0.1962, 0.9655], ["Zr", 0.5564, 0.3081, 0.8736], ["Zr", 0.0099, 0.1833, 0.6576], ["O", 0.6831, 0.8564, 0.9634], ["O", 0.6837, 0.8219, 0.6283], ["O", 0.9945, 0.4972, 0.6277], ["O", 0.852, 0.8538, 0.9097], ["O", 0.8253, 0.7497, 0.8253], ["O", 0.3951, 0.609, 0.6805], ["La", 0.5642, 0.0597, 0.7312], ["O", 0.6291, 0.1319, 0.6834], ["O", 0.3001, 0.8185, 0.8984], ["O", 0.6741, 0.2357, 0.7746], ["O", 0.3444, 0.671, 0.9641], ["O", 0.1689, 0.0517, 0.9157], ["La", 0.7944, 0.3707, 0.6604], ["O", 0.8116, 0.635, 0.6281], ["La", 0.4111, 0.4332, 0.655], ["Zr", 0.8298, 0.9323, 0.726], ["O", 0.8464, 0.1737, 0.6296], ["O", 0.0827, 0.8764, 0.8617], ["O", 0.1697, 0.3354, 0.6283], ["O", 0.1863, 0.3687, 0.849], ["O", 0.6672, 0.5391, 0.7724], ["La", 0.3885, 0.0173, 0.9293], ["O", 0.3547, 0.096, 0.7183], ["O", 0.9974, 0.9957, 0.9649], ["O", 0.3481, 0.5405, 0.9077], ["O", 0.3527, 0.6666, 0.6275], ["La", 0.3271, 0.3268, 0.9329], ["O", 0.6385, 0.3088, 0.6254], ["O", 0.0403, 0.5995, 0.8537], ["O", 0.2758, 0.1352, 0.7881], ["La", 0.1699, 0.1227, 0.8652], ["La", 0.9184, 0.802, 0.6618], ["La", 0.9664, 0.3488, 0.8606], ["O", 0.7362, 0.3954, 0.8473], ["La", 0.6116, 0.6843, 0.7985], ["O", 0.4156, 0.4095, 0.7273], ["Zr", 0.2202, 0.7915, 0.858], ["La", 0.4467, 0.0766, 0.8036], ["O", 0.3737, 0.8848, 0.7613], ["La", 0.0051, 0.3649, 0.7305], ["La", 0.5832, 0.8855, 0.6646]]}, "structure_after_r2scan": {"lattice_angstrom": [[9.228, 5.328, 0.0], [-9.228, 5.328, 0.0], [0.0, 0.0, 46.257]], "sites_fractional": [["Si", 0.0005, 0.4997, 0.5926], ["Si", 0.1644, 0.8344, 0.5949], ["Si", 0.9987, 0.9999, 0.5932], ["Si", 0.1624, 0.329, 0.5923], ["Si", 0.3355, 0.6659, 0.5922], ["Si", 0.331, 0.1709, 0.5927], ["Si", 0.5004, 0.498, 0.5833], ["Si", 0.6677, 0.8311, 0.5936], ["Si", 0.4975, 0.9973, 0.5937], ["Si", 0.6643, 0.3268, 0.5915], ["Si", 0.8301, 0.6575, 0.5931], ["Si", 0.8316, 0.1649, 0.5932], ["C", 0.1678, 0.6683, 0.5796], ["C", 0.3318, 0.0013, 0.5803], ["C", 0.1638, 0.1648, 0.5785], ["C", 0.3309, 0.496, 0.5784], ["C", 0.5014, 0.8326, 0.5794], ["C", 0.5002, 0.3315, 0.5775], ["C", 0.6675, 0.6657, 0.5786], ["C", 0.8322, 0.9985, 0.5794], ["C", 0.6648, 0.1616, 0.5788], ["C", 0.8319, 0.4953, 0.5786], ["C", 0.9963, 0.8304, 0.5803], ["C", 0.9985, 0.3321, 0.579], ["Si", 0.1669, 0.6679, 0.5387], ["Si", 0.3324, 0.9997, 0.539], ["Si", 0.1653, 0.1655, 0.5381], ["Si", 0.332, 0.499, 0.537], ["Si", 0.5007, 0.8344, 0.5386], ["Si", 0.5, 0.3323, 0.5367], ["Si", 0.6678, 0.6675, 0.5372], ["Si", 0.8329, 0.0001, 0.5386], ["Si", 0.6668, 0.1653, 0.5383], ["Si", 0.8337, 0.4992, 0.5381], ["Si", 0.9998, 0.8328, 0.5389], ["Si", 0.9991, 0.3325, 0.5383], ["C", 0.1667, 0.5, 0.5245], ["C", 0.3333, 0.8333, 0.5245], ["C", 0.1667, 1.0, 0.5245], ["C", 0.3333, 0.3333, 0.5245], ["C", 0.5, 0.6667, 0.5245], ["C", 0.5, 0.1667, 0.5245], ["C", 0.6667, 0.5, 0.5245], ["C", 0.8333, 0.8333, 0.5245], ["C", 0.6667, 1.0, 0.5245], ["C", 0.8333, 0.3333, 0.5245], ["C", 0.0, 0.6667, 0.5245], ["C", 0.0, 0.1667, 0.5245], ["Si", 0.1667, 0.5, 0.4836], ["Si", 0.3333, 0.8333, 0.4836], ["Si", 0.1667, 1.0, 0.4836], ["Si", 0.3333, 0.3333, 0.4836], ["Si", 0.5, 0.6667, 0.4836], ["Si", 0.5, 0.1667, 0.4836], ["Si", 0.6667, 0.5, 0.4836], ["Si", 0.8333, 0.8333, 0.4836], ["Si", 0.6667, 1.0, 0.4836], ["Si", 0.8333, 0.3333, 0.4836], ["Si", 0.0, 0.6667, 0.4836], ["Si", 0.0, 0.1667, 0.4836], ["C", 0.1667, 0.6667, 0.4699], ["C", 0.3333, 0.0, 0.4699], ["C", 0.1667, 0.1667, 0.4699], ["C", 0.3333, 0.5, 0.4699], ["C", 0.5, 0.8333, 0.4699], ["C", 0.5, 0.3333, 0.4699], ["C", 0.6667, 0.6667, 0.4699], ["C", 0.8333, 0.0, 0.4699], ["C", 0.6667, 0.1667, 0.4699], ["C", 0.8333, 0.5, 0.4699], ["C", 0.0, 0.8333, 0.4699], ["C", 0.0, 0.3333, 0.4699], ["Si", 0.1667, 0.6667, 0.4291], ["Si", 0.3333, 0.0, 0.4291], ["Si", 0.1667, 0.1667, 0.4291], ["Si", 0.3333, 0.5, 0.4291], ["Si", 0.5, 0.8333, 0.4291], ["Si", 0.5, 0.3333, 0.4291], ["Si", 0.6667, 0.6667, 0.4291], ["Si", 0.8333, 0.0, 0.4291], ["Si", 0.6667, 0.1667, 0.4291], ["Si", 0.8333, 0.5, 0.4291], ["Si", 0.0, 0.8333, 0.4291], ["Si", 0.0, 0.3333, 0.4291], ["C", 1.0, 0.5, 0.4156], ["C", 0.1667, 0.8333, 0.4156], ["C", 0.0, 0.0, 0.4156], ["C", 0.1667, 0.3333, 0.4156], ["C", 0.3333, 0.6667, 0.4156], ["C", 0.3333, 0.1667, 0.4156], ["C", 0.5, 0.5, 0.4156], ["C", 0.6667, 0.8333, 0.4156], ["C", 0.5, 1.0, 0.4156], ["C", 0.6667, 0.3333, 0.4156], ["C", 0.8333, 0.6667, 0.4156], ["C", 0.8333, 0.1667, 0.4156], ["Si", 1.0, 0.5, 0.3747], ["Si", 0.1667, 0.8333, 0.3747], ["Si", 0.0, 0.0, 0.3747], ["Si", 0.1667, 0.3333, 0.3747], ["Si", 0.3333, 0.6667, 0.3747], ["Si", 0.3333, 0.1667, 0.3747], ["Si", 0.5, 0.5, 0.3747], ["Si", 0.6667, 0.8333, 0.3747], ["Si", 0.5, 1.0, 0.3747], ["Si", 0.6667, 0.3333, 0.3747], ["Si", 0.8333, 0.6667, 0.3747], ["Si", 0.8333, 0.1667, 0.3747], ["C", 0.1667, 0.6667, 0.3611], ["C", 0.3333, 0.0, 0.3611], ["C", 0.1667, 0.1667, 0.3611], ["C", 0.3333, 0.5, 0.3611], ["C", 0.5, 0.8333, 0.3611], ["C", 0.5, 0.3333, 0.3611], ["C", 0.6667, 0.6667, 0.3611], ["C", 0.8333, 0.0, 0.3611], ["C", 0.6667, 0.1667, 0.3611], ["C", 0.8333, 0.5, 0.3611], ["C", 0.0, 0.8333, 0.3611], ["C", 0.0, 0.3333, 0.3611], ["H", 0.1667, 0.6667, 0.3379], ["H", 0.3333, 0.0, 0.3379], ["H", 0.1667, 0.1667, 0.3379], ["H", 0.3333, 0.5, 0.3379], ["H", 0.5, 0.8333, 0.3379], ["H", 0.5, 0.3333, 0.3379], ["H", 0.6667, 0.6667, 0.3379], ["H", 0.8333, 0.0, 0.3379], ["H", 0.6667, 0.1667, 0.3379], ["H", 0.8333, 0.5, 0.3379], ["H", 0.0, 0.8333, 0.3379], ["H", 0.0, 0.3333, 0.3379], ["Si", 0.0052, 0.5042, 0.0006], ["Si", 0.1679, 0.8348, 0.9988], ["Si", 0.0004, 0.0014, 0.0001], ["Si", 0.1619, 0.332, 0.9989], ["Si", 0.3382, 0.6696, 0.9989], ["Si", 0.3355, 0.1648, 0.0], ["Si", 0.5004, 0.5021, 0.9993], ["Si", 0.6699, 0.8423, 0.9979], ["Si", 0.4992, 0.9989, 0.0003], ["Si", 0.6646, 0.3332, 0.0092], ["Si", 0.8321, 0.6715, 0.9984], ["Si", 0.832, 0.1764, 0.0004], ["C", 0.1704, 0.6705, 0.0133], ["C", 0.3329, 0.9993, 0.0138], ["C", 0.1684, 0.168, 0.0129], ["C", 0.3321, 0.4987, 0.0126], ["C", 0.5028, 0.8352, 0.0136], ["C", 0.4988, 0.3353, 0.0142], ["C", 0.6666, 0.6707, 0.0123], ["C", 0.8353, 0.0073, 0.0128], ["C", 0.6639, 0.1665, 0.0152], ["C", 0.8334, 0.5031, 0.0129], ["C", 0.9998, 0.8335, 0.013], ["C", 0.0007, 0.3368, 0.0142], ["Si", 0.1683, 0.6677, 0.054], ["Si", 0.3322, 0.9987, 0.0542], ["Si", 0.1667, 0.1666, 0.0539], ["Si", 0.3329, 0.4999, 0.0536], ["Si", 0.5002, 0.833, 0.054], ["Si", 0.4989, 0.3335, 0.0555], ["Si", 0.6665, 0.6683, 0.0535], ["Si", 0.8337, 0.0013, 0.0538], ["Si", 0.6659, 0.1655, 0.0558], ["Si", 0.8338, 0.5012, 0.0551], ["Si", 0.9999, 0.8335, 0.0539], ["Si", 0.0011, 0.3338, 0.0544], ["C", 0.1667, 0.5, 0.0679], ["C", 0.3333, 0.8333, 0.0679], ["C", 0.1667, 1.0, 0.0679], ["C", 0.3333, 0.3333, 0.0679], ["C", 0.5, 0.6667, 0.0679], ["C", 0.5, 0.1667, 0.0679], ["C", 0.6667, 0.5, 0.0679], ["C", 0.8333, 0.8333, 0.0679], ["C", 0.6667, 1.0, 0.0679], ["C", 0.8333, 0.3333, 0.0679], ["C", 0.0, 0.6667, 0.0679], ["C", 0.0, 0.1667, 0.0679], ["Si", 0.1667, 0.5, 0.1089], ["Si", 0.3333, 0.8333, 0.1089], ["Si", 0.1667, 1.0, 0.1089], ["Si", 0.3333, 0.3333, 0.1089], ["Si", 0.5, 0.6667, 0.1089], ["Si", 0.5, 0.1667, 0.1089], ["Si", 0.6667, 0.5, 0.1089], ["Si", 0.8333, 0.8333, 0.1089], ["Si", 0.6667, 1.0, 0.1089], ["Si", 0.8333, 0.3333, 0.1089], ["Si", 0.0, 0.6667, 0.1089], ["Si", 0.0, 0.1667, 0.1089], ["C", 0.1667, 0.6667, 0.1225], ["C", 0.3333, 0.0, 0.1225], ["C", 0.1667, 0.1667, 0.1225], ["C", 0.3333, 0.5, 0.1225], ["C", 0.5, 0.8333, 0.1225], ["C", 0.5, 0.3333, 0.1225], ["C", 0.6667, 0.6667, 0.1225], ["C", 0.8333, 0.0, 0.1225], ["C", 0.6667, 0.1667, 0.1225], ["C", 0.8333, 0.5, 0.1225], ["C", 0.0, 0.8333, 0.1225], ["C", 0.0, 0.3333, 0.1225], ["Si", 0.1667, 0.6667, 0.1633], ["Si", 0.3333, 0.0, 0.1633], ["Si", 0.1667, 0.1667, 0.1633], ["Si", 0.3333, 0.5, 0.1633], ["Si", 0.5, 0.8333, 0.1633], ["Si", 0.5, 0.3333, 0.1633], ["Si", 0.6667, 0.6667, 0.1633], ["Si", 0.8333, 0.0, 0.1633], ["Si", 0.6667, 0.1667, 0.1633], ["Si", 0.8333, 0.5, 0.1633], ["Si", 0.0, 0.8333, 0.1633], ["Si", 0.0, 0.3333, 0.1633], ["C", 1.0, 0.5, 0.1768], ["C", 0.1667, 0.8333, 0.1768], ["C", 0.0, 0.0, 0.1768], ["C", 0.1667, 0.3333, 0.1768], ["C", 0.3333, 0.6667, 0.1768], ["C", 0.3333, 0.1667, 0.1768], ["C", 0.5, 0.5, 0.1768], ["C", 0.6667, 0.8333, 0.1768], ["C", 0.5, 1.0, 0.1768], ["C", 0.6667, 0.3333, 0.1768], ["C", 0.8333, 0.6667, 0.1768], ["C", 0.8333, 0.1667, 0.1768], ["Si", 1.0, 0.5, 0.2177], ["Si", 0.1667, 0.8333, 0.2177], ["Si", 0.0, 0.0, 0.2177], ["Si", 0.1667, 0.3333, 0.2177], ["Si", 0.3333, 0.6667, 0.2177], ["Si", 0.3333, 0.1667, 0.2177], ["Si", 0.5, 0.5, 0.2177], ["Si", 0.6667, 0.8333, 0.2177], ["Si", 0.5, 1.0, 0.2177], ["Si", 0.6667, 0.3333, 0.2177], ["Si", 0.8333, 0.6667, 0.2177], ["Si", 0.8333, 0.1667, 0.2177], ["C", 0.1667, 0.6667, 0.2314], ["C", 0.3333, 0.0, 0.2314], ["C", 0.1667, 0.1667, 0.2314], ["C", 0.3333, 0.5, 0.2314], ["C", 0.5, 0.8333, 0.2314], ["C", 0.5, 0.3333, 0.2314], ["C", 0.6667, 0.6667, 0.2314], ["C", 0.8333, 0.0, 0.2314], ["C", 0.6667, 0.1667, 0.2314], ["C", 0.8333, 0.5, 0.2314], ["C", 0.0, 0.8333, 0.2314], ["C", 0.0, 0.3333, 0.2314], ["H", 0.1667, 0.6667, 0.2545], ["H", 0.3333, 0.0, 0.2545], ["H", 0.1667, 0.1667, 0.2545], ["H", 0.3333, 0.5, 0.2545], ["H", 0.5, 0.8333, 0.2545], ["H", 0.5, 0.3333, 0.2545], ["H", 0.6667, 0.6667, 0.2545], ["H", 0.8333, 0.0, 0.2545], ["H", 0.6667, 0.1667, 0.2545], ["H", 0.8333, 0.5, 0.2545], ["H", 0.0, 0.8333, 0.2545], ["H", 0.0, 0.3333, 0.2545], ["O", 0.3211, 0.6655, 0.8447], ["La", 0.4238, 0.1233, 0.6632], ["O", 0.9859, 0.6689, 0.9139], ["O", 0.5922, 0.6998, 0.8754], ["O", 0.3425, 0.2071, 0.6267], ["O", 0.3265, 0.8891, 0.6913], ["La", 0.6121, 0.4694, 0.7214], ["La", 0.2091, 0.6516, 0.7919], ["O", 0.4919, 0.99, 0.6292], ["O", 0.132, 0.2545, 0.7527], ["O", 0.0045, 0.3441, 0.6802], ["O", 0.1627, 0.5947, 0.7339], ["O", 0.7382, 0.7179, 0.7097], ["O", 0.4634, 0.4783, 0.8289], ["O", 0.9787, 0.0725, 0.8237], ["O", 0.8074, 0.8869, 0.7701], ["O", 0.2573, 0.8599, 0.8171], ["La", 0.9005, 0.1045, 0.9337], ["O", 0.6087, 0.8851, 0.7175], ["La", 0.8103, 0.4635, 0.7973], ["O", 0.1419, 0.3177, 0.9634], ["La", 0.7655, 0.9231, 0.8566], ["O", 0.4097, 0.0984, 0.8601], ["O", 0.8628, 0.002, 0.6811], ["O", 0.8236, 0.1194, 0.7386], ["O", 0.6606, 0.0071, 0.8244], ["O", 0.511, 0.0074, 0.9659], ["La", 0.4063, 0.6661, 0.7287], ["O", 0.9296, 0.1216, 0.8836], ["O", 0.8341, 0.6714, 0.9629], ["O", 0.1575, 0.8349, 0.6303], ["Zr", 0.0048, 0.8424, 0.9348], ["La", 0.1759, 0.5955, 0.9288], ["O", 0.0019, 0.511, 0.9661], ["O", 0.5659, 0.4011, 0.6745], ["Zr", 0.3861, 0.5346, 0.8642], ["O", 0.0119, 0.6879, 0.7769], ["La", 0.1925, 0.6727, 0.6603], ["O", 0.9531, 0.3767, 0.9093], ["O", 0.3727, 0.5724, 0.7779], ["O", 0.9805, 0.6516, 0.687], ["La", 0.1453, 0.8078, 0.7284], ["La", 0.6057, 0.6771, 0.928], ["O", 0.186, 0.2045, 0.6795], ["La", 0.2427, 0.3308, 0.801], ["La", 0.0368, 0.8968, 0.8031], ["O", 0.3813, 0.3237, 0.8834], ["La", 0.8387, 0.1209, 0.7895], ["O", 0.9949, 0.3877, 0.7956], ["O", 0.3566, 0.1721, 0.9653], ["O", 0.1677, 0.8395, 0.9631], ["O", 0.0486, 0.9768, 0.7242], ["La", 0.7941, 0.4182, 0.9365], ["O", 0.001, 0.0125, 0.6287], ["O", 0.6678, 0.4908, 0.9033], ["La", 0.85, 0.6481, 0.8706], ["O", 0.5985, 0.2114, 0.9103], ["Zr", 0.225, 0.193, 0.7214], ["O", 0.5025, 0.4872, 0.9641], ["O", 0.8179, 0.2011, 0.9661], ["Zr", 0.5558, 0.2974, 0.8765], ["Zr", 0.9998, 0.179, 0.656], ["O", 0.6847, 0.8579, 0.9629], ["O", 0.6774, 0.819, 0.6285], ["O", 0.9997, 0.5025, 0.6277], ["O", 0.8478, 0.846, 0.9103], ["O", 0.8101, 0.7389, 0.8269], ["O", 0.4048, 0.6566, 0.6797], ["La", 0.5588, 0.0675, 0.7332], ["O", 0.6413, 0.1666, 0.6863], ["O", 0.2979, 0.8085, 0.8989], ["O", 0.6696, 0.2233, 0.7775], ["O", 0.3476, 0.6703, 0.9642], ["O", 0.1656, 0.04, 0.9154], ["La", 0.8068, 0.3986, 0.6606], ["O", 0.8136, 0.6365, 0.628], ["La", 0.381, 0.4473, 0.66], ["Zr", 0.8209, 0.9244, 0.7265], ["O", 0.8375, 0.1665, 0.629], ["O", 0.077, 0.8701, 0.8572], ["O", 0.1617, 0.3302, 0.6277], ["O", 0.1795, 0.3574, 0.8505], ["O", 0.6536, 0.514, 0.7715], ["La", 0.3849, 0.0103, 0.9289], ["O", 0.392, 0.1624, 0.7245], ["O", 0.9983, 0.9948, 0.9647], ["O", 0.3422, 0.5277, 0.9087], ["O", 0.3432, 0.6504, 0.6265], ["La", 0.3134, 0.3133, 0.9334], ["O", 0.6446, 0.307, 0.6259], ["O", 0.0325, 0.5928, 0.8519], ["O", 0.2687, 0.1312, 0.8054], ["La", 0.1673, 0.1172, 0.8654], ["La", 0.9088, 0.805, 0.6623], ["La", 0.9605, 0.3398, 0.8607], ["O", 0.7209, 0.3767, 0.847], ["La", 0.6098, 0.669, 0.7967], ["O", 0.3774, 0.4254, 0.7158], ["Zr", 0.217, 0.7819, 0.8587], ["La", 0.4624, 0.0795, 0.8113], ["O", 0.3639, 0.8679, 0.7585], ["La", 0.0068, 0.3544, 0.7295], ["La", 0.5982, 0.9084, 0.6648]]}, "definitions": "The barrier for holes is the channel's valence edge less the insulator's, and that for electrons is the insulator's conduction edge less the channel's. By our own rule, the glass's valence edge passes over one filled level for every 20 anions, which in oxides usually puts it 0.2 to 0.7 eV under the highest, and with nitrogen can put it further. Its conduction edge passes over up to as many empty levels that are spread over fewer than ten atoms.", "notes_on_the_results": {"caveats": ["Half or more of this design's stacks partly crystallised, so its mean barriers aren't those of a wholly amorphous insulator."]}, "run_times": ["r²SCAN and HSE06 on the channel's crystal (8 atoms): 8 s on 16 vCPUs (Intel Xeon).", "melt, quench and vibrations of the glass with PET-MAD, 6 runs (91 atoms): 1,679 to 1,784 s each on 4 vCPUs (AMD EPYC).", "r²SCAN relaxation of the glass in the DFT code, 6 runs (91 atoms): 136 to 759 s each on 16 vCPUs (AMD EPYC, Intel Xeon).", "levels of the glass in the DFT code, once with HSE06 and twice with dielectric-dependent PBE0, 6 runs (91 atoms): 269 to 463 s each on 16 vCPUs (AMD EPYC, Intel Xeon).", "melt and quench of the insulator on the channel with PET-MAD, 10 runs (271 atoms): 779 to 1,864 s each on 16 vCPUs (AMD EPYC, Intel Xeon).", "r²SCAN relaxation of the stack in the DFT code, 10 runs (367 atoms): 236 to 747 s each on 16 vCPUs (AMD EPYC, Intel Xeon)."]}